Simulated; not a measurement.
{"formula": "Ba2Ag5Zn3", "space_group": "P-4m2", "property": "Bader charges", "method": {"name": "r²SCAN, with Bader's analysis of the density", "program": "our DFT code", "known_error": "In our tests on over 100 crystals, our DFT code's and VASP's mean charges of an element differed by 0.01 e in the median, and by about 0.3 e at most, in perchlorates, where our DFT code's match a calculation with all the electrons."}, "notes": ["Sites are numbered by element in the order of the structure's list, and are given only where an element's atoms differ by 0.05 e or more.", "A Bader charge is not an oxidation state: in a salt it's usually smaller, and in an alloy it also counts how the atoms share the space.", "Our own script averages the atoms' charges, and gives any maximum of the density on a bond between two like atoms of a non-metal or metalloid to those atoms.", "Electrons between the atoms, as in an electride, count as an atom's unless the density has a maximum there."], "structure": {"cell": {"a": 4.722, "c": 10.579}, "sites": [["Ba", "2g", 0, 0.5, 0.2508], ["Ag", "1a", 0, 0, 0], ["Ag", "1b", 0.5, 0.5, 0], ["Ag", "1c", 0.5, 0.5, 0.5], ["Ag", "2g", 0, 0.5, 0.8565], ["Zn", "1d", 0, 0, 0.5], ["Zn", "2g", 0, 0.5, 0.6075]], "relaxed_in": "r²SCAN", "starting_structure": "a calculated one from the Alexandria database"}, "values": {"mean_charges_e": {"Ba": 1.29, "Ag": -0.41, "Zn": -0.18}, "charges_of_unlike_sites_e": {"Ag1": -0.31, "Ag2": -0.31, "Ag3": -0.52, "Ag4": -0.45, "Zn1": -0.26, "Zn2": -0.14}, "mean_basin_volumes_Å3": {"Ba": 27.2, "Ag": 24.2, "Zn": 20.1}}, "ground_state": {"method": "r²SCAN", "program": "our DFT code", "energy_above_hull_meV_per_atom": 53, "magnetic_order": "none"}, "run_times": {"this_property": ["Our DFT code, r²SCAN single point with Bader charges (10 atoms, 384 k-points): 65 s on 4 vCPUs (Intel Xeon)."]}}